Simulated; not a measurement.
{"reaction": "[Mn(OH)₃(H₂O)₃] + e⁻ ⇌ [Mn(OH)₃(H₂O)₂]⁻ + H₂O", "what": "Reduction of Mn(III) with only water's ligands, at a net charge of 0, to Mn(II), with no proton", "about": "An equilibrium in water at 25 °C and infinite dilution, of the sort that decides what wet etches, cleans and polishes dissolve and keep in solution. A complex here has one central atom, and is given in its lowest form found, with whatever number of bound waters that has. Ions and ligands are crossed to fill series, so many of these species would really precipitate, polymerise or react further, or form too slowly to be seen, and none of that is considered.", "series": ["Reduction of M(III) with only water's ligands, at a net charge of 0, to M(II), with no proton", "Reduction of Mn(III) with only water's ligands, at a net charge of q, to Mn(II), with no proton"], "method": {"solvent": "There are two models of the water, both inside a continuum. The fuller one gives each solute 12 explicit outer waters, beyond any that are bound to its centre. The other has no outer waters. The continuum has no hydrogen bonds, and hydrates small or highly charged ions too weakly, so without outer waters a reaction that neutralises charge is often too favourable by many powers of ten.", "structures": "The learned potential OrbMol-v2, with a cheap continuum and corrections from DFT, searched the number of bound waters, the donors, the protons' places, the shape and the conformation. The lowest forms were then relaxed in B3LYP-D4 by PySCF, in C-PCM water with SMD's radii, with def2-SVP on H to F, def2-TZVP on heavier atoms (less the main groups' f functions), and diffuse functions on N, chalcogens and halogens. They were ranked by their free energy in ωB97M-V, the main method, less 8 kJ/mol for each bound water, which is our estimate of its gain from outer waters. The lowest was given outer waters, as were any close second and any likely form with one or two more bound waters, which may last only among outer ones. The lowest of those was then taken, by that method and the potential's vibrations, or by DFT's own where those were in doubt. It's used in every method. The model with no outer waters uses the form from which that cluster was begun, which needn't be its own lowest. Except under its clusters, a species is described below as it is with no outer waters.", "outer_waters": "The learned potential searched about 250 arrangements of the outer waters on that form, and B3LYP-D4 relaxed the whole of the likeliest cluster in which the solute keeps its protons and ligands. Its vibrations are from one-sided differences of DFT's forces, less the potential's estimate of their anharmonic error. A solute X has the chemical potential of X(H₂O)₁₂, less that of (H₂O)₁₂ at a twelfth of the liquid's concentration. One minimum so stands for the liquid's many arrangements. Bound waters may come off as it relaxes, which leaves more than 12 outer ones, and those further ones are subtracted at water's own chemical potential. The solute's conformation isn't searched again among the waters, so it may keep an inner hydrogen bond that they would really open. A free ligand, or an ion with only water's ligands, usually has the mean of two or three independent searches. Any CCSD(T) value with outer waters is ωB97M-V's, plus what CCSD(T) changes in the reaction without them, in which each proton is for this counted as H₃O⁺ less H₂O. There is none if a species has another form among the waters.", "free_energies": "All methods share the terms for nuclear motion: a rigid rotor with B3LYP-D4's unscaled harmonic vibrations, from differences of its forces, with Grimme's free-rotor entropy for modes under about 100 cm⁻¹. Small imaginary wavenumbers, which waters' nearly free turns often give, count as real. The terms include the spin's multiplicity and the symmetry number, which for a complex and its clusters is that of its donors on the nearest ideal polyhedron, halved if it's chiral and its ligand isn't. A linear complex has the whole molecule's, if that is larger. Other forms, conformers and orbital degeneracy aren't counted. Solutes are at 1 mol/L, and water is the pure liquid.", "stand_ins": "So it searched again, with a closed-shell element standing in for the centre, for the forms and outer waters of [Mn(OH)₃(H₂O)]⁻. DFT relaxed both results with the real element, and the second was taken if it was clearly lower or a new form.", "energies": "Final energies are single points by PySCF, in the def2-TZVPD basis with density fitting, in SMD's continuum of water at 25 °C, with SMD18's radii for Br and I and at least 2 Å for each metal. Elements past Kr have def2's scalar-relativistic core potentials, and there is no other relativity, no spin–orbit coupling and no counterpoise correction. The second continuum is C-PCM, with 1.2 times the van der Waals radii (1.32 Å for H, and at least 2.4 Å for metals) and no surface tensions. The values in a vacuum are on the same structures. There most ions with two or more negative charges don't bind their last electrons, which only the basis holds in. Open shells are unrestricted. Several fillings of the centre's open shell were tried where its levels lie close.", "water": "With outer waters, a water molecule's chemical potential is the step from (H₂O)₁₂ to (H₂O)₁₃, by the means of about 16 searches of each. Without them, it's that of one molecule in the continuum, at 55.34 mol/L.", "protons": "With outer waters, the proton's chemical potential is calculated, as the step from (H₂O)₁₂ to H⁺(H₂O)₁₂. Without them it isn't calculated: its hydration free energy is −1112.5 kJ/mol, which Tissandier and colleagues derived from measurements (as given by Kelly, Cramer and Truhlar, J. Phys. Chem. B 111, 408).", "electrons": "The electron is at the standard hydrogen electrode, with H₂ gas at 1 bar calculated in the same method.", "properties": "Charges, spins and Wiberg's bond orders are of ωB97M-V's orbitals in SMD, in intrinsic atomic orbitals that are built on the free atoms' Hartree–Fock orbitals. The frontier levels are that calculation's too, where the lowest empty one is often a diffuse state, and the dipole is about the centre of mass.", "tests": "Of 464 species that were searched again with twice the starts, 13 came out over 14 kJ/mol lower with outer waters, which is 2.5 powers of ten in a constant, and 13 as much higher. The largest fall was 25 kJ/mol. Of 925 searches of outer waters on ions that had several, 1 ended over 25 kJ/mol above their middle one, or the lower of two. Such a stray is left out, but wouldn't be noticed in a complex with a ligand, which nearly always has only one. In 189 reactions with no outer waters, ωB97M-V/def2-QZVPPD was 2.9 kJ/mol from the main method on average (4.2% of their free energies' mean size). In 189 reactions with no outer waters, ωB97M-V by Psi4 was 0.9 kJ/mol from the main method on average (1.3% of their free energies' mean size).", "runs": "The runs below include those on rival forms, whose warnings needn't apply to the forms that are used."}, "results": [{"model": "with 12 outer waters", "equation": "[Mn(OH)₃(H₂O)₃] + e⁻ ⇌ [Mn(OH)₃(H₂O)₂]⁻ + H₂O", "known_error": "Against 76 potentials that were measured, or follow from measured constants, ωB97M-V's values with 12 outer waters were 0.20 V off on average (34% of their mean size), with a mean error of +0.12. The other methods' average misses were: PBE0-D3(BJ) 0.19, r²SCAN-D4 0.31, CCSD(T) 0.08 (on 12). Between like-charged cases that differ only in the ion or the ligand, the 104 changes were off by 35% of their measured mean size, and 96% of the 83 of 0.2 V or more had the right sign. Within one oxidation state, the 46 changes were off by 14% of their measured mean size, and 100% of the 35 of 0.2 V or more had the right sign. The check of ωB97M-V, whose marks were 0.3 V, 50% and 85%, was passed. For the 5 with this case's charges, the mean error was +0.05, with a standard deviation of 0.33. For the 7 with this ion, the mean error was +0.19, with a standard deviation of 0.16. For the 47 with only water's ligands, the mean error was +0.14, with a standard deviation of 0.27.", "scatter": "Independent searches of one solute's outer waters scatter by about 6 kJ/mol, which here is a standard deviation of about 0.06 in the value.", "standard potential against the hydrogen electrode, in V": {"ωB97M-V": 0.11, "PBE0-D3(BJ)": 0.21, "r²SCAN-D4": -0.35}, "agreement": "The 3 methods differ in sign, and span 0.56, or 509% of ωB97M-V's value. They share the structures and the model of the water, whose errors aren't in that spread."}, {"model": "with no outer waters", "equation": "[Mn(OH)₃(H₂O)₃] + e⁻ ⇌ [Mn(OH)₃(H₂O)]⁻ + 2 H₂O", "known_error": "Against 76 potentials that were measured, or follow from measured constants, ωB97M-V's values with no outer waters were 0.47 V off on average (83% of their mean size), with a mean error of +0.43. The other methods' average misses were: PBE0-D3(BJ) 0.36, r²SCAN-D4 0.27, LC-ωPBE-D3(BJ) 0.44, CCSD(T) 0.29 (on 12). Between like-charged cases that differ only in the ion or the ligand, the 104 changes were off by 29% of their measured mean size, and 99% of the 83 of 0.2 V or more had the right sign. Within one oxidation state, the 46 changes were off by 18% of their measured mean size, and 100% of the 35 of 0.2 V or more had the right sign. The check of ωB97M-V, whose marks were 0.3 V, 50% and 85%, was missed. For the 5 with this case's charges, the mean error was +0.32, with a standard deviation of 0.23. For the 7 with this ion, the mean error was +0.57, with a standard deviation of 0.27. For the 47 with only water's ligands, the mean error was +0.43, with a standard deviation of 0.37.", "standard potential against the hydrogen electrode, in V": {"ωB97M-V": 0.02, "PBE0-D3(BJ)": -0.18, "r²SCAN-D4": -0.74, "LC-ωPBE-D3(BJ)": -0.08}, "agreement": "The 4 methods differ in sign, and span 0.76. They share the structures and the model of the water, whose errors aren't in that spread.", "in_another_continuum": {"ωB97M-V in C-PCM": -0.12}}], "free_energy's_parts_kJ_per_mol, with H₂ as the reductant": {"ωB97M-V energy in a vacuum": 1457.5, "ωB97M-V SMD solvation": -256.1, "the protons' cited hydration": -1112.5, "B3LYP-D4 nuclear motion, with spin and symmetry": -91.1, "total with no outer waters": -2.2, "ωB97M-V change to the model with outer waters": -8.0, "total with 12 outer waters": -10.2}, "species": [{"species": "[Mn(OH)₃(H₂O)₃]", "spin": "quintet", "spins_tried": ["quintet"], "ωB97M-V_⟨S²⟩": 6.04, "coordination_number": 6, "shape": "octahedral", "opposite_each_other": ["H₂O and H₂O", "H₂O and OH", "OH and OH"], "bonds_to_the_centre": [{"donor": "OH", "B3LYP-D4_lengths_Å": [1.875, 1.879, 1.882], "ωB97M-V_bond_orders": [0.58, 0.52, 0.52]}, {"donor": "H₂O", "B3LYP-D4_lengths_Å": [2.109, 2.379, 2.381], "ωB97M-V_bond_orders": [0.2, 0.12, 0.12]}], "ωB97M-V_charges_e": {"Mn": 1.65, "H₂O, on average": 0.08, "OH, on average": -0.63}, "ωB97M-V_spin_on_the_centre": 3.86, "most_positive_proton": {"on": "O", "ωB97M-V_charge_e": 0.437, "B3LYP-D4_bond_length_Å": 0.972}, "ωB97M-V_levels_eV": {"highest filled": -9.877, "lowest empty": 0.178}, "ωB97M-V_dipole_D": 8.87, "ωB97M-V_SMD_solvation_energy_kJ_per_mol": -168.4, "B3LYP-D4_zero_point_energy_kJ_per_mol": 289.7, "symmetry_number": 2, "searched": {"relaxations by the learned potential": 264, "constitutions ranked by DFT": 8, "forms that DFT began to relax": 6}, "other_forms": [{"form": "[Mn(OH)₃(H₂O)₂]", "spin": "quintet", "shape": "square pyramidal", "donors": {"OH": 3, "H₂O": 2}, "free_energy_above_it_with_no_outer_waters_kJ_per_mol": {"ωB97M-V": -0.7, "PBE0-D3(BJ)": -5.5, "r²SCAN-D4": -2.3, "LC-ωPBE-D3(BJ)": -6.8}}, {"form": "[Mn(OH)₃(H₂O)]", "spin": "quintet", "shape": "square planar", "donors": {"H₂O": 1, "OH": 3}, "free_energy_above_it_with_no_outer_waters_kJ_per_mol": {"ωB97M-V": 17.5, "PBE0-D3(BJ)": 6.4, "r²SCAN-D4": 13.9, "LC-ωPBE-D3(BJ)": 4.1}}], "B3LYP-D4_harmonic_wavenumbers_cm⁻¹": "75 82 93 101 117 121 133 139 157 177 178 187 189 214 224 233 270 314 342 346 431 435 444 494 550 555 624 704 741 861 1570 1571 1573 3742 3760 3761 3803 3808 3812 3817 3838 3839", "B3LYP-D4_atoms_Å": "Mn 0.000 0.000 0.000; O -1.325 -0.002 -1.641; O 0.387 2.266 -0.612; O -0.616 -2.282 0.285; O -1.495 0.534 1.012; O 1.115 0.044 1.506; O 1.320 -0.520 -1.231; H 2.035 -0.174 1.293; H 2.098 -0.947 -0.843; H -1.269 0.709 1.937; H -0.483 -2.803 -0.522; H -1.117 -0.660 -2.325; H -0.441 2.754 -0.745; H 0.845 2.322 -1.466; H -2.256 -0.145 -1.404; H -1.561 -2.375 0.486", "forms_compared_with_outer_waters": {"about": "Each is from its own search, and as DFT left it. Their free energies are by ωB97M-V and the learned potential's vibrations, and are unsure by about 10 kJ/mol. ", "forms": [{"form": "[Mn(OH)₃(H₂O)₃]", "spin": "quintet", "shape": "octahedral", "donors": {"H₂O": 3, "OH": 3}, "free_energy_kJ_per_mol": 0}, {"form": "[Mn(OH)₃(H₂O)₂]", "spin": "quintet", "shape": "square pyramidal", "donors": {"OH": 3, "H₂O": 2}, "free_energy_kJ_per_mol": 1}]}, "its_clusters_with_outer_waters": [{"hydrogen_bonds_given_to_the_outer_waters": 9, "hydrogen_bonds_taken_from_them": 5, "ωB97M-V_charge_on_them_e": 0.01, "B3LYP-D4_bonds_to_the_centre_Å": {"OH": [1.873, 1.911, 1.913], "H₂O": [2.069, 2.349, 2.382]}, "ωB97M-V_chemical_potential_less_that_with_no_outer_waters_kJ_per_mol": -12.5}, {"hydrogen_bonds_given_to_the_outer_waters": 9, "hydrogen_bonds_taken_from_them": 6, "ωB97M-V_charge_on_them_e": -0.03, "B3LYP-D4_bonds_to_the_centre_Å": {"OH": [1.87, 1.902, 1.917], "H₂O": [2.054, 2.343, 2.419]}, "ωB97M-V_chemical_potential_less_that_with_no_outer_waters_kJ_per_mol": -17.5}], "the_first_cluster's_B3LYP-D4_atoms_Å": "Mn 0.000 0.000 0.000; O -0.313 -0.280 -2.026; O 0.968 2.082 -0.632; O -1.052 -2.079 0.294; O -1.741 0.786 0.056; O 0.300 0.284 1.827; O 1.709 -0.841 -0.175; H -0.430 0.756 2.273; H 2.290 -0.646 0.584; H -2.003 0.989 0.980; H -0.528 -2.820 -0.061; H 0.261 0.321 -2.560; H 0.209 2.699 -0.717; H 1.310 1.976 -1.545; H -0.092 -1.195 -2.357; H -1.891 -2.038 -0.216; O -2.210 4.240 1.858; H -2.033 4.012 0.913; H -3.101 4.620 1.864; O 1.647 1.251 -3.190; H 2.258 0.475 -3.118; H 1.732 1.597 -4.091; O 3.671 -4.824 -0.794; H 4.111 -5.037 0.042; H 4.215 -4.099 -1.195; O 0.503 -2.670 -2.928; H -0.085 -3.266 -3.415; H 0.744 -3.134 -2.080; O 2.878 0.076 2.378; H 3.000 -0.653 3.004; H 1.890 0.205 2.319; O -1.535 3.318 -0.641; H -2.004 3.549 -1.456; H -1.717 2.344 -0.474; O 2.899 -1.078 -2.531; H 2.498 -0.954 -1.617; H 2.261 -1.675 -2.965; O -2.029 1.609 2.735; H -2.165 2.565 2.538; H -2.796 1.315 3.275; O 1.277 -3.486 -0.492; H 1.544 -2.547 -0.299; H 2.116 -4.003 -0.547; O 5.010 -2.720 -1.924; H 5.484 -2.930 -2.742; H 4.281 -2.105 -2.196; O -3.389 -1.118 -0.870; H -3.383 -1.080 -1.838; H -2.850 -0.330 -0.578; O -4.177 0.711 4.271; H -3.958 -0.142 4.677; H -4.950 0.520 3.715"}, {"species": "[Mn(OH)₃(H₂O)]⁻", "spin": "sextet", "spins_tried": ["sextet"], "ωB97M-V_⟨S²⟩": 8.754, "coordination_number": 4, "shape": "distorted tetrahedral", "bonds_to_the_centre": [{"donor": "OH", "B3LYP-D4_lengths_Å": [2.017, 2.019, 2.019], "ωB97M-V_bond_orders": [0.32, 0.32, 0.32]}, {"donor": "H₂O", "B3LYP-D4_lengths_Å": [2.287], "ωB97M-V_bond_orders": [0.12]}], "ωB97M-V_charges_e": {"Mn": 1.38, "OH, on average": -0.81, "H₂O": 0.06}, "ωB97M-V_spin_on_the_centre": 4.75, "most_positive_proton": {"on": "O", "ωB97M-V_charge_e": 0.427, "B3LYP-D4_bond_length_Å": 0.971}, "ωB97M-V_levels_eV": {"highest filled": -8.273, "lowest empty": 0.679}, "ωB97M-V_dipole_D": 9.13, "ωB97M-V_SMD_solvation_energy_kJ_per_mol": -362.8, "B3LYP-D4_zero_point_energy_kJ_per_mol": 151.0, "symmetry_number": 3, "searched": {"relaxations by the learned potential": 528, "constitutions ranked by DFT": 14, "forms that DFT began to relax": 17}, "other_forms": [{"form": "[Mn(OH)₃]⁻", "spin": "sextet", "shape": "trigonal planar", "donors": {"OH": 3}, "free_energy_above_it_with_no_outer_waters_kJ_per_mol": {"ωB97M-V": 13.3, "PBE0-D3(BJ)": 7.7, "r²SCAN-D4": 11.0, "LC-ωPBE-D3(BJ)": 7.1}}], "B3LYP-D4_harmonic_wavenumbers_cm⁻¹": "49i 38 70 81 85 92 105 130 145 237 344 419 425 427 444 504 518 526 1575 3752 3816 3817 3817 3828", "B3LYP-D4_atoms_Å": "Mn 0.000 0.000 0.000; O 0.101 -1.819 0.870; O 1.566 -0.279 -1.644; O 0.851 1.440 1.132; O -1.602 0.580 -1.079; H 1.853 -1.200 -1.753; H -0.460 -2.499 0.472; H -2.168 -0.135 -1.404; H 0.478 2.325 1.019; H 1.265 -0.005 -2.526", "forms_compared_with_outer_waters": {"about": "Each is from its own search, and as DFT left it. Their free energies are by ωB97M-V and the learned potential's vibrations, and are unsure by about 10 kJ/mol. ", "forms": [{"form": "[Mn(OH)₃(H₂O)₂]⁻", "spin": "sextet", "shape": "trigonal bipyramidal", "donors": {"OH": 3, "H₂O": 2}, "free_energy_kJ_per_mol": 0}, {"form": "[Mn(OH)₃(H₂O)]⁻", "spin": "sextet", "shape": "tetrahedral", "donors": {"OH": 3, "H₂O": 1}, "free_energy_kJ_per_mol": 7}]}, "its_clusters_with_outer_waters": [{"its_form_in_this_cluster": {"form": "[Mn(OH)₃(H₂O)₂]⁻", "spin": "sextet", "shape": "trigonal bipyramidal", "donors": {"OH": 3, "H₂O": 2}}, "hydrogen_bonds_given_to_the_outer_waters": 6, "hydrogen_bonds_taken_from_them": 7, "ωB97M-V_charge_on_them_e": -0.5, "B3LYP-D4_bonds_to_the_centre_Å": {"OH": [2.052, 2.082, 2.096], "H₂O": [2.336, 2.345]}, "ωB97M-V_chemical_potential_less_that_with_no_outer_waters_kJ_per_mol": -48.2}, {"its_form_in_this_cluster": {"form": "[Mn(OH)₃(H₂O)₂]⁻", "spin": "sextet", "shape": "trigonal bipyramidal", "donors": {"OH": 3, "H₂O": 2}}, "hydrogen_bonds_given_to_the_outer_waters": 6, "hydrogen_bonds_taken_from_them": 7, "ωB97M-V_charge_on_them_e": -0.48, "B3LYP-D4_bonds_to_the_centre_Å": {"OH": [2.072, 2.081, 2.094], "H₂O": [2.27, 2.352]}, "ωB97M-V_chemical_potential_less_that_with_no_outer_waters_kJ_per_mol": -48.1}], "the_first_cluster's_B3LYP-D4_atoms_Å": "Mn 0.000 0.000 0.000; O 0.495 -1.647 1.199; O 2.223 -0.056 -0.744; O 0.132 1.618 1.255; O -0.537 0.145 -2.006; H 2.765 -0.324 0.029; H 0.465 -2.497 0.738; H 0.080 -0.384 -2.539; H 0.052 2.496 0.842; H 2.569 0.816 -1.077; O -2.272 -0.207 0.499; H -2.676 -0.695 -0.253; H -2.300 -0.784 1.291; O 0.250 2.598 -2.442; H -0.082 2.911 -3.296; H -0.101 1.650 -2.321; O 0.355 4.217 -0.168; H 1.290 4.126 0.111; H 0.290 3.692 -0.997; O 1.757 -1.646 -2.933; H 2.034 -1.119 -2.147; H 2.319 -1.329 -3.654; O 2.964 -0.994 1.735; H 3.519 -1.743 1.993; H 2.021 -1.351 1.604; O 3.019 3.650 0.677; H 2.937 2.946 1.372; H 3.711 4.256 0.981; O -1.509 -1.454 2.914; H -1.373 -0.535 3.255; H -0.715 -1.603 2.311; O -1.656 -3.263 4.939; H -0.890 -3.109 5.512; H -1.570 -2.590 4.215; O -2.879 -1.047 -2.052; H -1.969 -0.609 -2.122; H -2.733 -1.977 -2.278; O 2.426 1.660 2.443; H 1.513 1.638 1.980; H 2.795 0.770 2.256; O -1.043 1.181 3.589; H -0.272 1.244 4.192; H -0.650 1.401 2.689; O 1.428 1.436 4.987; H 1.736 0.590 5.347; H 1.869 1.512 4.102; O 2.925 2.339 -1.762; H 2.010 2.518 -2.081; H 3.020 2.876 -0.943"}], "run_times": ["a search by a learned potential (OrbMol-v2, with a cheap continuum), with single points by B3LYP-D4 in C-PCM water in PySCF, 3 runs (3 to 16 atoms): 18 to 162 s each on 8 vCPUs (AMD EPYC).", "relaxation of the likeliest forms by B3LYP-D4 in C-PCM water, in PySCF, 3 runs (16 atoms): 198 to 483 s each on 8 vCPUs (AMD EPYC, Intel Xeon).", "a search by a learned potential (OrbMol-v2, with a cheap continuum), with single points and forces by B3LYP-D4 in C-PCM water in PySCF, 2 runs (16 atoms): 166 to 231 s each on 8 vCPUs (AMD EPYC).", "relaxation of the likeliest forms by B3LYP-D4 in C-PCM water, in PySCF, 3 runs (3 to 10 atoms): 17 to 305 s each on 4 vCPUs (AMD EPYC).", "vibrations by B3LYP-D4 in C-PCM water, in PySCF, 5 runs (2 to 10 atoms): 5 to 202 s each on 4 vCPUs (AMD EPYC, Intel Xeon).", "def2-TZVPD single points in PySCF, in four functionals in SMD water, and in ωB97M-V also in C-PCM and a vacuum, 9 runs (2 to 16 atoms): 5 to 500 s each on 4 vCPUs (AMD EPYC, Intel Xeon).", "vibrations by B3LYP-D4 in C-PCM water, in PySCF, 2 runs (13 to 16 atoms): 202 to 250 s each on 16 vCPUs (AMD EPYC, Intel Xeon).", "a search of outer waters by a learned potential (OrbMol-v2, with a cheap continuum), 8 runs (46 to 52 atoms): 411 to 973 s each on 32 vCPUs (AMD EPYC, Intel Xeon).", "relaxation with outer waters by B3LYP-D4 in C-PCM water, in PySCF, 12 runs (46 to 52 atoms): 620 to 2,209 s each on 16 vCPUs (AMD EPYC, Intel Xeon).", "def2-TZVPD single points in PySCF, in three functionals in SMD water, 8 runs (46 to 52 atoms): 921 to 1,380 s each on 16 vCPUs (AMD EPYC, Intel Xeon).", "vibrations with outer waters by B3LYP-D4 in C-PCM water, in PySCF, 10 runs (49 to 52 atoms): 1,280 to 1,873 s each on 32 vCPUs (AMD EPYC, Intel Xeon).", "a search by a learned potential (OrbMol-v2, with a cheap continuum and a closed-shell stand-in for the centre), with single points and forces by B3LYP-D4 in C-PCM water in PySCF, 2 runs (10 to 16 atoms): 90 to 116 s each on 8 vCPUs (AMD EPYC, Intel Xeon).", "a search for forms with more bound waters by a learned potential (OrbMol-v2, with a cheap continuum), with single points by B3LYP-D4 in C-PCM water in PySCF (16 atoms): 74 s on 8 vCPUs (AMD EPYC).", "a search of outer waters by a learned potential (OrbMol-v2, with a cheap continuum), with a closed-shell stand-in for the centre, 4 runs (46 to 49 atoms): 756 to 1,292 s each on 32 vCPUs (AMD EPYC).", "relaxation by B3LYP-D4 in C-PCM water, in PySCF (2 atoms): 17 s on 4 vCPUs (AMD EPYC)."]}